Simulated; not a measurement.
{"material": "amorphous Hf₀.₉Sm₀.₁O₁.₉₅ on 4H-SiC", "family": "amorphous insulators on GaN and silicon carbide", "design": {"channel": "4H-SiC", "host": "Hf", "guest": "Sm", "share": 0.1, "nitrogen": 0}, "what": "one periodic stack of amorphous Hf₀.₉Sm₀.₁O₁.₉₅ and 4H-SiC(0001), with two interfaces", "formula": "Hf32Sm4C120H24O82Si120", "method": "Quenched from the melt with the learned potential PET-MAD, and partly relaxed in r²SCAN (our DFT code) with the channel's inner planes held. The barriers use this stack's line-up, HSE06 edges for the channel, and dielectric-dependent PBE0 edges for the vibrating glass. The channel is two mirrored halves, whose backs are capped with hydrogen and face each other across a gap.", "check_against_measurements": {"summary": "Barriers for holes were compared with 18 photoemission values from three groups, mostly of simple oxides on GaN. A change of insulator within one group's values was 0.63 eV off, against 1.03 eV for predicting no change, but among the metal oxides alone it was hardly better than predicting no change. Barriers for electrons failed the same check (1.6 eV off, no better than no change), and oxynitrides, the interface's own dipole and the other properties are unchecked.", "properties": {"barrier for holes": {"bar": "missed, with an error in a change of 0.63 eV, where 0.5 was allowed and predicting no change gives 1.03", "least_change_taken_as_resolved": "0.65 eV"}}, "failed": {"barrier for electrons": "an error in a change of 1.63 eV, against a bar of 0.50 and 1.60 for predicting no change"}}, "known_limit": "Against 12 measured cases on GaN and SiC, ten of this method's conduction edges were within about 0.8 eV, as often high as low. MgO's was about 3 eV too low, and that of an oxide of Al and Ti 1.5 eV too high. So a change in the barrier for electrons between insulators was no better than predicting none. Where our DFT code holds a lanthanide's 4f shell in the core, it uses pslibrary's PAW files with an added f projector. That projector was set by agreement with VASP, so a repeat in VASP isn't wholly independent.", "caveats": ["The learned potential treated Sm as Y. DFT has Sm with its 4f shell in the core, so the edges leave out any 4f levels.", "By our own rule, a cell is partly crystallised if its cations' strongest Bragg peak is over half a perfect crystal's. Glassy ones have 0.15 to 0.4 of it, and some lie between.", "The hybrid's gaps of these glasses can miss those of real films by about 2 eV either way. Silica's is 9.9 eV against a measured 8.9 (Afanas'ev and Stesmans, 2000), and MgO's barriers on GaN are 2.3 eV for holes and 0.1 for electrons, against a measured 1.2 and 2.8 (Supardan and colleagues, 2019)."], "against_photoemission": "This very pair wasn't compared. In the check's HfO₂ on 4H-SiC, the insulator's conduction edge over the channel's valence edge is 0.23 eV above one group's measured value, and the barrier for holes is 0.57 eV above one group's measured value. This design may miss by another amount.", "quench_ps": 13.8, "partly_crystallised": false, "strongest_bragg_peak_of_the_cations": 0.235, "barriers_ev": {"electrons": 0.853, "holes": 2.248}, "r2scan_gap_at_one_k_point_ev": 2.798, "largest_force_left_ev_angstrom": 0.073, "structure_from_learned_potential": {"lattice_angstrom": [[9.228, 5.328, 0.0], [-9.228, 5.328, 0.0], [0.0, 0.0, 44.995]], "sites_fractional": [["Si", 0.998, 0.4986, 0.6085], ["Si", 0.1667, 0.8316, 0.608], ["Si", 0.0001, 0.0008, 0.6096], ["Si", 0.1668, 0.3349, 0.6085], ["Si", 0.3312, 0.6661, 0.6097], ["Si", 0.3324, 0.1686, 0.608], ["Si", 0.4981, 0.5014, 0.6068], ["Si", 0.6633, 0.8338, 0.6098], ["Si", 0.4991, 0.0019, 0.6117], ["Si", 0.6672, 0.3381, 0.61], ["Si", 0.8342, 0.6709, 0.6088], ["Si", 0.8337, 0.1647, 0.611], ["C", 0.166, 0.6654, 0.5947], ["C", 0.3338, 0.0013, 0.5957], ["C", 0.1658, 0.1672, 0.595], ["C", 0.3318, 0.5016, 0.5945], ["C", 0.4976, 0.8352, 0.5961], ["C", 0.4995, 0.3341, 0.5947], ["C", 0.6657, 0.6689, 0.595], ["C", 0.8317, 0.9986, 0.5959], ["C", 0.667, 0.1682, 0.5974], ["C", 0.8325, 0.502, 0.5954], ["C", 0.0021, 0.8359, 0.595], ["C", 0.9976, 0.3313, 0.5954], ["Si", 0.1667, 0.6664, 0.553], ["Si", 0.3338, 0.0002, 0.5533], ["Si", 0.1663, 0.1665, 0.553], ["Si", 0.3328, 0.5005, 0.5528], ["Si", 0.4995, 0.834, 0.5537], ["Si", 0.5, 0.3333, 0.5528], ["Si", 0.6667, 0.6676, 0.553], ["Si", 0.8328, 0.9997, 0.5536], ["Si", 0.6668, 0.1667, 0.5541], ["Si", 0.833, 0.5002, 0.5533], ["Si", 0.0004, 0.834, 0.5531], ["Si", 0.9991, 0.3325, 0.5533], ["C", 0.1667, 0.5, 0.5392], ["C", 0.3333, 0.8333, 0.5392], ["C", 0.1667, 1.0, 0.5392], ["C", 0.3333, 0.3333, 0.5392], ["C", 0.5, 0.6667, 0.5392], ["C", 0.5, 0.1667, 0.5392], ["C", 0.6667, 0.5, 0.5392], ["C", 0.8333, 0.8333, 0.5392], ["C", 0.6667, 1.0, 0.5392], ["C", 0.8333, 0.3333, 0.5392], ["C", 0.0, 0.6667, 0.5392], ["C", 0.0, 0.1667, 0.5392], ["Si", 0.1667, 0.5, 0.4971], ["Si", 0.3333, 0.8333, 0.4971], ["Si", 0.1667, 1.0, 0.4971], ["Si", 0.3333, 0.3333, 0.4971], ["Si", 0.5, 0.6667, 0.4971], ["Si", 0.5, 0.1667, 0.4971], ["Si", 0.6667, 0.5, 0.4971], ["Si", 0.8333, 0.8333, 0.4971], ["Si", 0.6667, 1.0, 0.4971], ["Si", 0.8333, 0.3333, 0.4971], ["Si", 0.0, 0.6667, 0.4971], ["Si", 0.0, 0.1667, 0.4971], ["C", 0.1667, 0.6667, 0.4831], ["C", 0.3333, 0.0, 0.4831], ["C", 0.1667, 0.1667, 0.4831], ["C", 0.3333, 0.5, 0.4831], ["C", 0.5, 0.8333, 0.4831], ["C", 0.5, 0.3333, 0.4831], ["C", 0.6667, 0.6667, 0.4831], ["C", 0.8333, 0.0, 0.4831], ["C", 0.6667, 0.1667, 0.4831], ["C", 0.8333, 0.5, 0.4831], ["C", 0.0, 0.8333, 0.4831], ["C", 0.0, 0.3333, 0.4831], ["Si", 0.1667, 0.6667, 0.4412], ["Si", 0.3333, 0.0, 0.4412], ["Si", 0.1667, 0.1667, 0.4412], ["Si", 0.3333, 0.5, 0.4412], ["Si", 0.5, 0.8333, 0.4412], ["Si", 0.5, 0.3333, 0.4412], ["Si", 0.6667, 0.6667, 0.4412], ["Si", 0.8333, 0.0, 0.4412], ["Si", 0.6667, 0.1667, 0.4412], ["Si", 0.8333, 0.5, 0.4412], ["Si", 0.0, 0.8333, 0.4412], ["Si", 0.0, 0.3333, 0.4412], ["C", 1.0, 0.5, 0.4273], ["C", 0.1667, 0.8333, 0.4273], ["C", 0.0, 0.0, 0.4273], ["C", 0.1667, 0.3333, 0.4273], ["C", 0.3333, 0.6667, 0.4273], ["C", 0.3333, 0.1667, 0.4273], ["C", 0.5, 0.5, 0.4273], ["C", 0.6667, 0.8333, 0.4273], ["C", 0.5, 1.0, 0.4273], ["C", 0.6667, 0.3333, 0.4273], ["C", 0.8333, 0.6667, 0.4273], ["C", 0.8333, 0.1667, 0.4273], ["Si", 1.0, 0.5, 0.3852], ["Si", 0.1667, 0.8333, 0.3852], ["Si", 0.0, 0.0, 0.3852], ["Si", 0.1667, 0.3333, 0.3852], ["Si", 0.3333, 0.6667, 0.3852], ["Si", 0.3333, 0.1667, 0.3852], ["Si", 0.5, 0.5, 0.3852], ["Si", 0.6667, 0.8333, 0.3852], ["Si", 0.5, 1.0, 0.3852], ["Si", 0.6667, 0.3333, 0.3852], ["Si", 0.8333, 0.6667, 0.3852], ["Si", 0.8333, 0.1667, 0.3852], ["C", 0.1667, 0.6667, 0.3712], ["C", 0.3333, 0.0, 0.3712], ["C", 0.1667, 0.1667, 0.3712], ["C", 0.3333, 0.5, 0.3712], ["C", 0.5, 0.8333, 0.3712], ["C", 0.5, 0.3333, 0.3712], ["C", 0.6667, 0.6667, 0.3712], ["C", 0.8333, 0.0, 0.3712], ["C", 0.6667, 0.1667, 0.3712], ["C", 0.8333, 0.5, 0.3712], ["C", 0.0, 0.8333, 0.3712], ["C", 0.0, 0.3333, 0.3712], ["H", 0.1667, 0.6667, 0.3474], ["H", 0.3333, 0.0, 0.3474], ["H", 0.1667, 0.1667, 0.3474], ["H", 0.3333, 0.5, 0.3474], ["H", 0.5, 0.8333, 0.3474], ["H", 0.5, 0.3333, 0.3474], ["H", 0.6667, 0.6667, 0.3474], ["H", 0.8333, 0.0, 0.3474], ["H", 0.6667, 0.1667, 0.3474], ["H", 0.8333, 0.5, 0.3474], ["H", 0.0, 0.8333, 0.3474], ["H", 0.0, 0.3333, 0.3474], ["Si", 0.0006, 0.5032, 0.9975], ["Si", 0.1666, 0.8361, 0.0002], ["Si", 0.9985, 0.0017, 0.0009], ["Si", 0.1642, 0.3324, 0.9993], ["Si", 0.3348, 0.6691, 0.9988], ["Si", 0.3308, 0.1705, 0.0014], ["Si", 0.5028, 0.5032, 0.0003], ["Si", 0.666, 0.8347, 0.9994], ["Si", 0.501, 0.0065, 0.9985], ["Si", 0.6664, 0.3391, 0.9988], ["Si", 0.8341, 0.6689, 0.0005], ["Si", 0.8307, 0.1687, 0.9995], ["C", 0.1672, 0.6681, 0.0127], ["C", 0.3342, 0.0027, 0.014], ["C", 0.1637, 0.1678, 0.0148], ["C", 0.333, 0.5008, 0.0129], ["C", 0.5002, 0.838, 0.0128], ["C", 0.5008, 0.3367, 0.014], ["C", 0.6675, 0.6697, 0.0143], ["C", 0.8312, 0.0019, 0.0137], ["C", 0.6661, 0.1712, 0.0129], ["C", 0.8344, 0.5021, 0.0132], ["C", 0.0002, 0.8356, 0.0142], ["C", 0.9986, 0.3359, 0.013], ["Si", 0.1666, 0.6665, 0.0553], ["Si", 0.3337, 0.0002, 0.0559], ["Si", 0.1659, 0.1669, 0.0563], ["Si", 0.3331, 0.5, 0.0555], ["Si", 0.4999, 0.8344, 0.0553], ["Si", 0.5005, 0.3342, 0.056], ["Si", 0.6668, 0.6672, 0.056], ["Si", 0.8328, 0.0003, 0.0558], ["Si", 0.6664, 0.1675, 0.0555], ["Si", 0.8337, 0.5, 0.0555], ["Si", 0.0001, 0.8337, 0.0561], ["Si", 0.9997, 0.334, 0.0554], ["C", 0.1667, 0.5, 0.0698], ["C", 0.3333, 0.8333, 0.0698], ["C", 0.1667, 1.0, 0.0698], ["C", 0.3333, 0.3333, 0.0698], ["C", 0.5, 0.6667, 0.0698], ["C", 0.5, 0.1667, 0.0698], ["C", 0.6667, 0.5, 0.0698], ["C", 0.8333, 0.8333, 0.0698], ["C", 0.6667, 1.0, 0.0698], ["C", 0.8333, 0.3333, 0.0698], ["C", 0.0, 0.6667, 0.0698], ["C", 0.0, 0.1667, 0.0698], ["Si", 0.1667, 0.5, 0.1119], ["Si", 0.3333, 0.8333, 0.1119], ["Si", 0.1667, 1.0, 0.1119], ["Si", 0.3333, 0.3333, 0.1119], ["Si", 0.5, 0.6667, 0.1119], ["Si", 0.5, 0.1667, 0.1119], ["Si", 0.6667, 0.5, 0.1119], ["Si", 0.8333, 0.8333, 0.1119], ["Si", 0.6667, 1.0, 0.1119], ["Si", 0.8333, 0.3333, 0.1119], ["Si", 0.0, 0.6667, 0.1119], ["Si", 0.0, 0.1667, 0.1119], ["C", 0.1667, 0.6667, 0.1259], ["C", 0.3333, 0.0, 0.1259], ["C", 0.1667, 0.1667, 0.1259], ["C", 0.3333, 0.5, 0.1259], ["C", 0.5, 0.8333, 0.1259], ["C", 0.5, 0.3333, 0.1259], ["C", 0.6667, 0.6667, 0.1259], ["C", 0.8333, 0.0, 0.1259], ["C", 0.6667, 0.1667, 0.1259], ["C", 0.8333, 0.5, 0.1259], ["C", 0.0, 0.8333, 0.1259], ["C", 0.0, 0.3333, 0.1259], ["Si", 0.1667, 0.6667, 0.1679], ["Si", 0.3333, 0.0, 0.1679], ["Si", 0.1667, 0.1667, 0.1679], ["Si", 0.3333, 0.5, 0.1679], ["Si", 0.5, 0.8333, 0.1679], ["Si", 0.5, 0.3333, 0.1679], ["Si", 0.6667, 0.6667, 0.1679], ["Si", 0.8333, 0.0, 0.1679], ["Si", 0.6667, 0.1667, 0.1679], ["Si", 0.8333, 0.5, 0.1679], ["Si", 0.0, 0.8333, 0.1679], ["Si", 0.0, 0.3333, 0.1679], ["C", 1.0, 0.5, 0.1817], ["C", 0.1667, 0.8333, 0.1817], ["C", 0.0, 0.0, 0.1817], ["C", 0.1667, 0.3333, 0.1817], ["C", 0.3333, 0.6667, 0.1817], ["C", 0.3333, 0.1667, 0.1817], ["C", 0.5, 0.5, 0.1817], ["C", 0.6667, 0.8333, 0.1817], ["C", 0.5, 1.0, 0.1817], ["C", 0.6667, 0.3333, 0.1817], ["C", 0.8333, 0.6667, 0.1817], ["C", 0.8333, 0.1667, 0.1817], ["Si", 1.0, 0.5, 0.2238], ["Si", 0.1667, 0.8333, 0.2238], ["Si", 0.0, 0.0, 0.2238], ["Si", 0.1667, 0.3333, 0.2238], ["Si", 0.3333, 0.6667, 0.2238], ["Si", 0.3333, 0.1667, 0.2238], ["Si", 0.5, 0.5, 0.2238], ["Si", 0.6667, 0.8333, 0.2238], ["Si", 0.5, 1.0, 0.2238], ["Si", 0.6667, 0.3333, 0.2238], ["Si", 0.8333, 0.6667, 0.2238], ["Si", 0.8333, 0.1667, 0.2238], ["C", 0.1667, 0.6667, 0.2378], ["C", 0.3333, 0.0, 0.2378], ["C", 0.1667, 0.1667, 0.2378], ["C", 0.3333, 0.5, 0.2378], ["C", 0.5, 0.8333, 0.2378], ["C", 0.5, 0.3333, 0.2378], ["C", 0.6667, 0.6667, 0.2378], ["C", 0.8333, 0.0, 0.2378], ["C", 0.6667, 0.1667, 0.2378], ["C", 0.8333, 0.5, 0.2378], ["C", 0.0, 0.8333, 0.2378], ["C", 0.0, 0.3333, 0.2378], ["H", 0.1667, 0.6667, 0.2616], ["H", 0.3333, 0.0, 0.2616], ["H", 0.1667, 0.1667, 0.2616], ["H", 0.3333, 0.5, 0.2616], ["H", 0.5, 0.8333, 0.2616], ["H", 0.5, 0.3333, 0.2616], ["H", 0.6667, 0.6667, 0.2616], ["H", 0.8333, 0.0, 0.2616], ["H", 0.6667, 0.1667, 0.2616], ["H", 0.8333, 0.5, 0.2616], ["H", 0.0, 0.8333, 0.2616], ["H", 0.0, 0.3333, 0.2616], ["O", 0.0325, 0.2211, 0.7612], ["Hf", 0.1295, 0.6462, 0.6739], ["Hf", 0.0535, 0.3943, 0.7337], ["Hf", 0.3067, 0.2522, 0.8981], ["O", 0.6585, 0.2186, 0.8726], ["O", 0.2676, 0.8282, 0.7021], ["O", 0.1394, 0.6135, 0.8033], ["O", 0.8221, 0.5734, 0.8177], ["O", 0.8944, 0.809, 0.7341], ["O", 0.1474, 0.3123, 0.9633], ["Hf", 0.9362, 0.0176, 0.7419], ["Hf", 0.3197, 0.0134, 0.9407], ["Sm", 0.7465, 0.9279, 0.8709], ["O", 0.3232, 0.1703, 0.9658], ["O", 0.0577, 0.7941, 0.7844], ["O", 0.9857, 0.9987, 0.9641], ["O", 0.2909, 0.1133, 0.8643], ["O", 0.1663, 0.3304, 0.6446], ["O", 0.6471, 0.8284, 0.6468], ["Hf", 0.3377, 0.7151, 0.734], ["O", 0.2092, 0.6124, 0.9024], ["O", 0.6769, 0.7411, 0.8434], ["O", 0.6891, 0.7025, 0.782], ["O", 0.0077, 0.7419, 0.9084], ["O", 0.8376, 0.6732, 0.9642], ["Hf", 0.5915, 0.1203, 0.8314], ["O", 0.4975, 0.4845, 0.7005], ["O", 0.9882, 0.6903, 0.6946], ["O", 0.723, 0.9818, 0.7402], ["O", 0.0772, 0.6101, 0.7433], ["O", 0.8395, 0.153, 0.6476], ["Hf", 0.5022, 0.5736, 0.8641], ["O", 0.492, 0.0054, 0.6486], ["O", 0.5188, 0.5137, 0.9635], ["O", 0.3147, 0.3568, 0.8595], ["Sm", 0.6894, 0.2142, 0.9262], ["O", 0.2137, 0.8145, 0.8478], ["O", 0.3016, 0.8708, 0.7551], ["Hf", 0.9017, 0.2057, 0.801], ["O", 0.0039, 0.5028, 0.6446], ["O", 0.2371, 0.2241, 0.7949], ["O", 0.5209, 0.7001, 0.7439], ["O", 0.8926, 0.008, 0.6961], ["O", 0.1642, 0.0383, 0.9153], ["O", 0.7039, 0.6825, 0.9168], ["Sm", 0.6862, 0.0174, 0.6868], ["Hf", 0.3558, 0.2409, 0.8281], ["Hf", 0.2632, 0.8399, 0.8], ["O", 0.121, 0.258, 0.8998], ["O", 0.9184, 0.274, 0.701], ["Hf", 0.11, 0.8384, 0.7331], ["O", 0.2525, 0.4843, 0.7595], ["O", 0.3515, 0.669, 0.9626], ["O", 0.4137, 0.7636, 0.79], ["O", 0.4543, 0.4901, 0.816], ["O", 0.4906, 0.811, 0.6983], ["O", 0.8238, 0.165, 0.9626], ["Hf", 0.5024, 0.3418, 0.6712], ["O", 0.9216, 0.2983, 0.9116], ["Hf", 0.6346, 0.8636, 0.7769], ["O", 0.3291, 0.6597, 0.6466], ["Hf", 0.2795, 0.5352, 0.8058], ["Hf", 0.3519, 0.7775, 0.8755], ["O", 0.3297, 0.9195, 0.9023], ["Sm", 0.8882, 0.8128, 0.8145], ["O", 0.1772, 0.8266, 0.6449], ["O", 0.5191, 0.7506, 0.8944], ["O", 0.4848, 0.4108, 0.7578], ["O", 0.4335, 0.4762, 0.9102], ["O", 0.1703, 0.8474, 0.9638], ["O", 0.57, 0.3166, 0.8218], ["Hf", 0.2626, 0.2763, 0.7523], ["Hf", 0.0376, 0.3296, 0.8671], ["O", 0.6665, 0.35, 0.9622], ["Hf", 0.6196, 0.4649, 0.9271], ["Hf", 0.9158, 0.8279, 0.6786], ["Hf", 0.9465, 0.5529, 0.7818], ["O", 0.8905, 0.1423, 0.8492], ["O", 0.0964, 0.3595, 0.8221], ["Hf", 0.5024, 0.6715, 0.9368], ["O", 0.6586, 0.353, 0.6463], ["O", 0.8631, 0.9819, 0.9133], ["Hf", 0.654, 0.6196, 0.734], ["O", 0.1614, 0.2755, 0.7119], ["O", 0.0019, 0.0059, 0.6462], ["O", 0.7652, 0.5299, 0.7584], ["O", 0.9744, 0.4804, 0.8691], ["O", 0.4615, 0.1754, 0.697], ["O", 0.0041, 0.5104, 0.9611], ["O", 0.868, 0.9824, 0.7884], ["Hf", 0.9892, 0.174, 0.9362], ["O", 0.4786, 0.2408, 0.9176], ["O", 0.9753, 0.906, 0.8569], ["Hf", 0.1393, 0.9075, 0.8775], ["Hf", 0.5018, 0.6597, 0.6738], ["O", 0.132, 0.9662, 0.6936], ["Hf", 0.9013, 0.8261, 0.9328], ["Hf", 0.0301, 0.2031, 0.6754], ["O", 0.3881, 0.0504, 0.8133], ["Hf", 0.0121, 0.546, 0.9173], ["O", 0.213, 0.5565, 0.7027], ["O", 0.7035, 0.7234, 0.6936], ["O", 0.9117, 0.3576, 0.7689], ["O", 0.4909, 0.5002, 0.6435], ["O", 0.3399, 0.1744, 0.6456], ["O", 0.6161, 0.4729, 0.8727], ["Hf", 0.3193, 0.0011, 0.6749], ["O", 0.6595, 0.8226, 0.9629], ["O", 0.5008, 0.0251, 0.9612], ["O", 0.1483, 0.0503, 0.747], ["O", 0.8415, 0.6921, 0.6443], ["Hf", 0.7671, 0.4224, 0.8583], ["O", 0.7863, 0.4489, 0.9096], ["O", 0.6749, 0.0511, 0.7991], ["Hf", 0.6216, 0.4892, 0.7939], ["O", 0.5425, 0.9412, 0.8549], ["O", 0.3423, 0.6199, 0.8472], ["O", 0.8025, 0.3079, 0.8223]]}, "structure_after_r2scan": {"lattice_angstrom": [[9.228, 5.328, 0.0], [-9.228, 5.328, 0.0], [0.0, 0.0, 44.995]], "sites_fractional": [["Si", 0.9985, 0.4973, 0.6085], ["Si", 0.1673, 0.83, 0.6079], ["Si", 0.0007, 0.999, 0.6094], ["Si", 0.1673, 0.3333, 0.6086], ["Si", 0.3323, 0.6646, 0.6097], ["Si", 0.3325, 0.1669, 0.6081], ["Si", 0.4987, 0.4989, 0.6068], ["Si", 0.6642, 0.8318, 0.6097], ["Si", 0.4999, 0.9999, 0.6114], ["Si", 0.6684, 0.3361, 0.6098], ["Si", 0.8349, 0.669, 0.6087], ["Si", 0.8353, 0.1638, 0.6108], ["C", 0.1667, 0.6641, 0.5948], ["C", 0.3342, 0.0, 0.5958], ["C", 0.1664, 0.1659, 0.595], ["C", 0.3327, 0.4999, 0.5946], ["C", 0.4987, 0.8337, 0.5961], ["C", 0.5001, 0.3322, 0.5947], ["C", 0.6663, 0.6669, 0.595], ["C", 0.8324, 0.9972, 0.5958], ["C", 0.668, 0.1668, 0.5973], ["C", 0.8333, 0.5005, 0.5953], ["C", 0.0026, 0.8343, 0.5949], ["C", 0.9988, 0.3307, 0.5953], ["Si", 0.1668, 0.666, 0.553], ["Si", 0.3338, 1.0, 0.5533], ["Si", 0.1664, 0.1662, 0.5531], ["Si", 0.3328, 0.5002, 0.5529], ["Si", 0.4997, 0.8336, 0.5537], ["Si", 0.5, 0.3329, 0.5529], ["Si", 0.6667, 0.6671, 0.5531], ["Si", 0.8329, 0.9993, 0.5536], ["Si", 0.667, 0.1665, 0.5541], ["Si", 0.8331, 0.4999, 0.5533], ["Si", 0.0005, 0.8337, 0.5531], ["Si", 0.9993, 0.3324, 0.5533], ["C", 0.1667, 0.5, 0.5392], ["C", 0.3333, 0.8333, 0.5392], ["C", 0.1667, 1.0, 0.5392], ["C", 0.3333, 0.3333, 0.5392], ["C", 0.5, 0.6667, 0.5392], ["C", 0.5, 0.1667, 0.5392], ["C", 0.6667, 0.5, 0.5392], ["C", 0.8333, 0.8333, 0.5392], ["C", 0.6667, 1.0, 0.5392], ["C", 0.8333, 0.3333, 0.5392], ["C", 0.0, 0.6667, 0.5392], ["C", 0.0, 0.1667, 0.5392], ["Si", 0.1667, 0.5, 0.4971], ["Si", 0.3333, 0.8333, 0.4971], ["Si", 0.1667, 1.0, 0.4971], ["Si", 0.3333, 0.3333, 0.4971], ["Si", 0.5, 0.6667, 0.4971], ["Si", 0.5, 0.1667, 0.4971], ["Si", 0.6667, 0.5, 0.4971], ["Si", 0.8333, 0.8333, 0.4971], ["Si", 0.6667, 1.0, 0.4971], ["Si", 0.8333, 0.3333, 0.4971], ["Si", 0.0, 0.6667, 0.4971], ["Si", 0.0, 0.1667, 0.4971], ["C", 0.1667, 0.6667, 0.4831], ["C", 0.3333, 0.0, 0.4831], ["C", 0.1667, 0.1667, 0.4831], ["C", 0.3333, 0.5, 0.4831], ["C", 0.5, 0.8333, 0.4831], ["C", 0.5, 0.3333, 0.4831], ["C", 0.6667, 0.6667, 0.4831], ["C", 0.8333, 0.0, 0.4831], ["C", 0.6667, 0.1667, 0.4831], ["C", 0.8333, 0.5, 0.4831], ["C", 0.0, 0.8333, 0.4831], ["C", 0.0, 0.3333, 0.4831], ["Si", 0.1667, 0.6667, 0.4412], ["Si", 0.3333, 0.0, 0.4412], ["Si", 0.1667, 0.1667, 0.4412], ["Si", 0.3333, 0.5, 0.4412], ["Si", 0.5, 0.8333, 0.4412], ["Si", 0.5, 0.3333, 0.4412], ["Si", 0.6667, 0.6667, 0.4412], ["Si", 0.8333, 0.0, 0.4412], ["Si", 0.6667, 0.1667, 0.4412], ["Si", 0.8333, 0.5, 0.4412], ["Si", 0.0, 0.8333, 0.4412], ["Si", 0.0, 0.3333, 0.4412], ["C", 1.0, 0.5, 0.4273], ["C", 0.1667, 0.8333, 0.4273], ["C", 0.0, 0.0, 0.4273], ["C", 0.1667, 0.3333, 0.4273], ["C", 0.3333, 0.6667, 0.4273], ["C", 0.3333, 0.1667, 0.4273], ["C", 0.5, 0.5, 0.4273], ["C", 0.6667, 0.8333, 0.4273], ["C", 0.5, 1.0, 0.4273], ["C", 0.6667, 0.3333, 0.4273], ["C", 0.8333, 0.6667, 0.4273], ["C", 0.8333, 0.1667, 0.4273], ["Si", 1.0, 0.5, 0.3852], ["Si", 0.1667, 0.8333, 0.3852], ["Si", 0.0, 0.0, 0.3852], ["Si", 0.1667, 0.3333, 0.3852], ["Si", 0.3333, 0.6667, 0.3852], ["Si", 0.3333, 0.1667, 0.3852], ["Si", 0.5, 0.5, 0.3852], ["Si", 0.6667, 0.8333, 0.3852], ["Si", 0.5, 1.0, 0.3852], ["Si", 0.6667, 0.3333, 0.3852], ["Si", 0.8333, 0.6667, 0.3852], ["Si", 0.8333, 0.1667, 0.3852], ["C", 0.1667, 0.6667, 0.3712], ["C", 0.3333, 0.0, 0.3712], ["C", 0.1667, 0.1667, 0.3712], ["C", 0.3333, 0.5, 0.3712], ["C", 0.5, 0.8333, 0.3712], ["C", 0.5, 0.3333, 0.3712], ["C", 0.6667, 0.6667, 0.3712], ["C", 0.8333, 0.0, 0.3712], ["C", 0.6667, 0.1667, 0.3712], ["C", 0.8333, 0.5, 0.3712], ["C", 0.0, 0.8333, 0.3712], ["C", 0.0, 0.3333, 0.3712], ["H", 0.1667, 0.6667, 0.3474], ["H", 0.3333, 0.0, 0.3474], ["H", 0.1667, 0.1667, 0.3474], ["H", 0.3333, 0.5, 0.3474], ["H", 0.5, 0.8333, 0.3474], ["H", 0.5, 0.3333, 0.3474], ["H", 0.6667, 0.6667, 0.3474], ["H", 0.8333, 0.0, 0.3474], ["H", 0.6667, 0.1667, 0.3474], ["H", 0.8333, 0.5, 0.3474], ["H", 0.0, 0.8333, 0.3474], ["H", 0.0, 0.3333, 0.3474], ["Si", 0.0006, 0.5011, 0.9978], ["Si", 0.1656, 0.8334, 0.0007], ["Si", 0.9987, 0.999, 0.0012], ["Si", 0.1644, 0.3302, 0.9997], ["Si", 0.335, 0.6666, 0.9989], ["Si", 0.3307, 0.1678, 0.0013], ["Si", 0.5026, 0.5004, 0.0006], ["Si", 0.6656, 0.8321, 0.9996], ["Si", 0.5007, 0.0031, 0.9991], ["Si", 0.6668, 0.3364, 0.9991], ["Si", 0.8338, 0.6666, 0.0009], ["Si", 0.8317, 0.1664, 1.0], ["C", 0.1675, 0.6662, 0.0127], ["C", 0.3338, 0.0005, 0.0141], ["C", 0.1643, 0.1658, 0.0149], ["C", 0.3332, 0.4988, 0.013], ["C", 0.5001, 0.8354, 0.013], ["C", 0.5005, 0.334, 0.014], ["C", 0.6672, 0.6674, 0.0144], ["C", 0.8314, 0.9995, 0.0138], ["C", 0.6664, 0.1688, 0.013], ["C", 0.8344, 0.5, 0.0134], ["C", 0.9998, 0.8333, 0.0145], ["C", 0.9991, 0.3343, 0.0131], ["Si", 0.1668, 0.6662, 0.0553], ["Si", 0.3336, 0.9998, 0.0559], ["Si", 0.166, 0.1664, 0.0563], ["Si", 0.3331, 0.4996, 0.0555], ["Si", 0.4999, 0.8339, 0.0554], ["Si", 0.5004, 0.3336, 0.0559], ["Si", 0.6667, 0.6669, 0.056], ["Si", 0.8326, 0.9997, 0.0558], ["Si", 0.6665, 0.1671, 0.0555], ["Si", 0.8336, 0.4996, 0.0555], ["Si", 1.0, 0.8334, 0.0562], ["Si", 0.9997, 0.3337, 0.0554], ["C", 0.1667, 0.5, 0.0698], ["C", 0.3333, 0.8333, 0.0698], ["C", 0.1667, 1.0, 0.0698], ["C", 0.3333, 0.3333, 0.0698], ["C", 0.5, 0.6667, 0.0698], ["C", 0.5, 0.1667, 0.0698], ["C", 0.6667, 0.5, 0.0698], ["C", 0.8333, 0.8333, 0.0698], ["C", 0.6667, 1.0, 0.0698], ["C", 0.8333, 0.3333, 0.0698], ["C", 0.0, 0.6667, 0.0698], ["C", 0.0, 0.1667, 0.0698], ["Si", 0.1667, 0.5, 0.1119], ["Si", 0.3333, 0.8333, 0.1119], ["Si", 0.1667, 1.0, 0.1119], ["Si", 0.3333, 0.3333, 0.1119], ["Si", 0.5, 0.6667, 0.1119], ["Si", 0.5, 0.1667, 0.1119], ["Si", 0.6667, 0.5, 0.1119], ["Si", 0.8333, 0.8333, 0.1119], ["Si", 0.6667, 1.0, 0.1119], ["Si", 0.8333, 0.3333, 0.1119], ["Si", 0.0, 0.6667, 0.1119], ["Si", 0.0, 0.1667, 0.1119], ["C", 0.1667, 0.6667, 0.1259], ["C", 0.3333, 0.0, 0.1259], ["C", 0.1667, 0.1667, 0.1259], ["C", 0.3333, 0.5, 0.1259], ["C", 0.5, 0.8333, 0.1259], ["C", 0.5, 0.3333, 0.1259], ["C", 0.6667, 0.6667, 0.1259], ["C", 0.8333, 0.0, 0.1259], ["C", 0.6667, 0.1667, 0.1259], ["C", 0.8333, 0.5, 0.1259], ["C", 0.0, 0.8333, 0.1259], ["C", 0.0, 0.3333, 0.1259], ["Si", 0.1667, 0.6667, 0.1679], ["Si", 0.3333, 0.0, 0.1679], ["Si", 0.1667, 0.1667, 0.1679], ["Si", 0.3333, 0.5, 0.1679], ["Si", 0.5, 0.8333, 0.1679], ["Si", 0.5, 0.3333, 0.1679], ["Si", 0.6667, 0.6667, 0.1679], ["Si", 0.8333, 0.0, 0.1679], ["Si", 0.6667, 0.1667, 0.1679], ["Si", 0.8333, 0.5, 0.1679], ["Si", 0.0, 0.8333, 0.1679], ["Si", 0.0, 0.3333, 0.1679], ["C", 1.0, 0.5, 0.1817], ["C", 0.1667, 0.8333, 0.1817], ["C", 0.0, 0.0, 0.1817], ["C", 0.1667, 0.3333, 0.1817], ["C", 0.3333, 0.6667, 0.1817], ["C", 0.3333, 0.1667, 0.1817], ["C", 0.5, 0.5, 0.1817], ["C", 0.6667, 0.8333, 0.1817], ["C", 0.5, 1.0, 0.1817], ["C", 0.6667, 0.3333, 0.1817], ["C", 0.8333, 0.6667, 0.1817], ["C", 0.8333, 0.1667, 0.1817], ["Si", 1.0, 0.5, 0.2238], ["Si", 0.1667, 0.8333, 0.2238], ["Si", 0.0, 0.0, 0.2238], ["Si", 0.1667, 0.3333, 0.2238], ["Si", 0.3333, 0.6667, 0.2238], ["Si", 0.3333, 0.1667, 0.2238], ["Si", 0.5, 0.5, 0.2238], ["Si", 0.6667, 0.8333, 0.2238], ["Si", 0.5, 1.0, 0.2238], ["Si", 0.6667, 0.3333, 0.2238], ["Si", 0.8333, 0.6667, 0.2238], ["Si", 0.8333, 0.1667, 0.2238], ["C", 0.1667, 0.6667, 0.2378], ["C", 0.3333, 0.0, 0.2378], ["C", 0.1667, 0.1667, 0.2378], ["C", 0.3333, 0.5, 0.2378], ["C", 0.5, 0.8333, 0.2378], ["C", 0.5, 0.3333, 0.2378], ["C", 0.6667, 0.6667, 0.2378], ["C", 0.8333, 0.0, 0.2378], ["C", 0.6667, 0.1667, 0.2378], ["C", 0.8333, 0.5, 0.2378], ["C", 0.0, 0.8333, 0.2378], ["C", 0.0, 0.3333, 0.2378], ["H", 0.1667, 0.6667, 0.2616], ["H", 0.3333, 0.0, 0.2616], ["H", 0.1667, 0.1667, 0.2616], ["H", 0.3333, 0.5, 0.2616], ["H", 0.5, 0.8333, 0.2616], ["H", 0.5, 0.3333, 0.2616], ["H", 0.6667, 0.6667, 0.2616], ["H", 0.8333, 0.0, 0.2616], ["H", 0.6667, 0.1667, 0.2616], ["H", 0.8333, 0.5, 0.2616], ["H", 0.0, 0.8333, 0.2616], ["H", 0.0, 0.3333, 0.2616], ["O", 0.0371, 0.2119, 0.761], ["Hf", 0.1348, 0.642, 0.6732], ["Hf", 0.0554, 0.3846, 0.7335], ["Hf", 0.3078, 0.2429, 0.8981], ["O", 0.6598, 0.2059, 0.8718], ["O", 0.2711, 0.8236, 0.7016], ["O", 0.1417, 0.6036, 0.8031], ["O", 0.8238, 0.5602, 0.8175], ["O", 0.8967, 0.801, 0.7345], ["O", 0.1492, 0.3097, 0.9638], ["Hf", 0.9371, 0.0091, 0.7416], ["Hf", 0.3185, 0.0049, 0.9414], ["Sm", 0.7536, 0.9259, 0.8707], ["O", 0.3236, 0.1644, 0.9655], ["O", 0.0633, 0.7842, 0.7834], ["O", 0.9886, 0.9942, 0.9644], ["O", 0.2912, 0.104, 0.8642], ["O", 0.1667, 0.3275, 0.6447], ["O", 0.6496, 0.8235, 0.6467], ["Hf", 0.3399, 0.7053, 0.7333], ["O", 0.2061, 0.5916, 0.9013], ["O", 0.6761, 0.73, 0.8429], ["O", 0.6893, 0.6917, 0.7822], ["O", 0.0097, 0.7319, 0.9086], ["O", 0.8382, 0.67, 0.9646], ["Hf", 0.5892, 0.1086, 0.8307], ["O", 0.4992, 0.477, 0.7006], ["O", 0.9926, 0.6858, 0.6946], ["O", 0.7248, 0.9752, 0.7409], ["O", 0.077, 0.5989, 0.7431], ["O", 0.8444, 0.1528, 0.6473], ["Hf", 0.5046, 0.5651, 0.8642], ["O", 0.4926, 0.0015, 0.6483], ["O", 0.5181, 0.5084, 0.9636], ["O", 0.3089, 0.3467, 0.8597], ["Sm", 0.6872, 0.1982, 0.9257], ["O", 0.2113, 0.8026, 0.8478], ["O", 0.3056, 0.8591, 0.7548], ["Hf", 0.907, 0.1985, 0.8019], ["O", 0.0038, 0.5001, 0.6446], ["O", 0.2384, 0.2101, 0.7946], ["O", 0.5231, 0.6919, 0.7443], ["O", 0.8929, 0.9991, 0.6961], ["O", 0.1655, 0.0284, 0.9155], ["O", 0.7059, 0.6742, 0.917], ["Sm", 0.6854, 0.0233, 0.6876], ["Hf", 0.3564, 0.233, 0.8281], ["Hf", 0.2655, 0.8284, 0.7998], ["O", 0.1235, 0.2482, 0.9008], ["O", 0.9181, 0.2624, 0.7014], ["Hf", 0.1124, 0.8302, 0.733], ["O", 0.2552, 0.475, 0.759], ["O", 0.3519, 0.6645, 0.9626], ["O", 0.4171, 0.7546, 0.7912], ["O", 0.454, 0.4765, 0.8161], ["O", 0.4902, 0.7995, 0.6985], ["O", 0.8274, 0.1612, 0.9631], ["Hf", 0.5046, 0.3354, 0.671], ["O", 0.9313, 0.2989, 0.9124], ["Hf", 0.6376, 0.8542, 0.7774], ["O", 0.33, 0.6574, 0.6466], ["Hf", 0.2855, 0.5289, 0.8051], ["Hf", 0.3509, 0.7658, 0.8754], ["O", 0.328, 0.9049, 0.9031], ["Sm", 0.8976, 0.8065, 0.8147], ["O", 0.1781, 0.824, 0.6448], ["O", 0.5179, 0.7408, 0.8944], ["O", 0.4865, 0.4021, 0.7579], ["O", 0.4371, 0.4671, 0.9099], ["O", 0.1665, 0.8429, 0.9642], ["O", 0.569, 0.3038, 0.8212], ["Hf", 0.2637, 0.2651, 0.752], ["Hf", 0.0611, 0.3363, 0.867], ["O", 0.6669, 0.345, 0.9624], ["Hf", 0.6212, 0.4565, 0.9278], ["Hf", 0.9178, 0.8211, 0.6785], ["Hf", 0.9488, 0.5407, 0.7814], ["O", 0.9085, 0.1469, 0.8493], ["O", 0.1035, 0.3541, 0.8209], ["Hf", 0.5022, 0.6635, 0.9373], ["O", 0.6605, 0.3475, 0.6462], ["O", 0.8632, 0.9758, 0.9148], ["Hf", 0.6541, 0.609, 0.7342], ["O", 0.163, 0.2657, 0.7114], ["O", 0.0041, 0.0027, 0.6461], ["O", 0.7672, 0.5198, 0.7584], ["O", 0.9753, 0.4684, 0.8681], ["O", 0.4673, 0.1688, 0.6965], ["O", 0.0041, 0.5072, 0.9613], ["O", 0.8705, 0.974, 0.788], ["Hf", 0.9929, 0.1696, 0.9372], ["O", 0.4792, 0.2325, 0.9174], ["O", 0.9743, 0.8964, 0.8594], ["Hf", 0.142, 0.8972, 0.8782], ["Hf", 0.5085, 0.6553, 0.6733], ["O", 0.1335, 0.9618, 0.6933], ["Hf", 0.9047, 0.82, 0.933], ["Hf", 0.0315, 0.1932, 0.6747], ["O", 0.3859, 0.0385, 0.8131], ["Hf", 0.011, 0.5327, 0.9174], ["O", 0.2123, 0.548, 0.7025], ["O", 0.7064, 0.7142, 0.6938], ["O", 0.9148, 0.3466, 0.7688], ["O", 0.4924, 0.4945, 0.6435], ["O", 0.3399, 0.1712, 0.6457], ["O", 0.6148, 0.4607, 0.8711], ["Hf", 0.3191, 0.9957, 0.6746], ["O", 0.6573, 0.8173, 0.963], ["O", 0.4991, 0.0173, 0.9618], ["O", 0.151, 0.0402, 0.7467], ["O", 0.8429, 0.6875, 0.6442], ["Hf", 0.7688, 0.4105, 0.8577], ["O", 0.786, 0.4401, 0.9089], ["O", 0.6788, 0.0378, 0.8006], ["Hf", 0.6239, 0.4795, 0.7941], ["O", 0.5351, 0.9283, 0.8542], ["O", 0.3393, 0.6053, 0.8474], ["O", 0.8018, 0.2965, 0.8214]]}, "definitions": "The barrier for holes is the channel's valence edge less the insulator's, and that for electrons is the insulator's conduction edge less the channel's. By our own rule, the glass's valence edge passes over one filled level for every 20 anions, which in oxides usually puts it 0.2 to 0.7 eV under the highest, and with nitrogen can put it further. Its conduction edge passes over up to as many empty levels that are spread over fewer than ten atoms.", "run_times": ["r²SCAN and HSE06 on the channel's crystal in our DFT code (8 atoms): 8 s on 16 vCPUs (Intel Xeon).", "melt, quench and vibrations of the glass with PET-MAD, 6 runs (106 atoms): 2,158 to 2,263 s each on 4 vCPUs (AMD EPYC).", "r²SCAN relaxation of the glass in our DFT code, 6 runs (106 atoms): 263 to 581 s each on 16 vCPUs (Intel Xeon).", "levels of the glass in our DFT code, once with HSE06 and twice with dielectric-dependent PBE0, 6 runs (106 atoms): 691 to 991 s each on 16 vCPUs (Intel Xeon).", "melt and quench of the insulator on the channel with PET-MAD, 10 runs (286 atoms): 1,383 to 1,623 s each on 16 vCPUs (AMD EPYC).", "r²SCAN relaxation of the stack in our DFT code, 10 runs (382 atoms): 334 to 851 s each on 16 vCPUs (Intel Xeon)."]}